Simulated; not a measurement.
{"formula": "Cs2PaSeI5", "space_group": "I4mm", "property": "spin–orbit splittings at the band edges", "method": {"name": "r²SCAN with spin–orbit coupling", "program": "dft", "known_error": "In our tests on 11 semiconductors with no atom heavier than tellurium, r²SCAN's split-off energies were typically 5% under the measured ones (in Carrier and Wei, arXiv:cond-mat/0403409), while its gaps are usually too narrow, and its spin splittings have had only one test against measurement (Sakano et al., arXiv:1205.3005)."}, "notes": ["The bands, and so the gap, were made self-consistent with spin–orbit coupling, with no atom moved.", "Coordinates of k are in the reciprocal axes of the conventional cell.", "The remaining notes are on the crystal's structure and ground state.", "Few compounds of Pa have been made, so a missing competing phase is likelier than usual.", "Where empty 5f levels set the gap, that in r²SCAN+rVV10 can be far narrower than a hybrid functional's, and we haven't tested it against measurement.", "With spin–orbit coupling a gap in r²SCAN+rVV10 is usually too narrow, so it needn't be nearer the real one than the gap without."], "caution": "Some of these results are doubtful; see the notes after them.", "structure": {"cell": {"a": 8.256, "c": 11.571}, "sites": [["Cs", "4b", 0, 0.5, 0], ["Pa", "2a", 0, 0, 0.234], ["Se", "2a", 0, 0, 0.0142], ["I", "2a", 0, 0, 0.4961], ["I", "8c", 0.2438, 0.2438, 0.7513]], "relaxed_in": "r²SCAN+rVV10", "starting_structure": "a calculated one from the Alexandria database"}, "values": {"r²SCAN_gap_without_the_coupling_eV": 1.62, "r²SCAN_gap_with_the_coupling_eV": 1.35, "valence_top_at": "Γ", "conduction_bottom_at": "near k = (0.42, 0.42, 0)", "valence_spin_splitting_meV": 0, "valence_spin_splitting_coefficient_α_eV_Å": 0.08, "conduction_spin_splitting_meV": 9, "conduction_spin_splitting_coefficient_α_eV_Å": 0.05}, "ground_state": {"method": "r²SCAN+rVV10", "program": "dft", "energy_above_hull_meV_per_atom": 18, "magnetic_order": "none"}, "notes_on_the_results": {"notes": ["r²SCAN's gap with the coupling, 1.35 eV, is well under HSE06's with spin–orbit coupling, 2.29, which can make the spin splittings many times too large.", "Without the coupling, neither edge is a threefold level that lies clear of the other bands, so no split-off energy is given.", "Spins at the valence edge: the band's two branches lie within 1 meV of each other. Near Γ they part by 2αk, with a linear coefficient α of 0.08 eV Å across [0 0 1] and next to nothing along it. The two branches carry next to no spin.", "Spins at the conduction edge: the band's two branches lie 9.0 meV apart. The edge lies 0.090 Å⁻¹ from the zone-boundary point k = (0.5, 0.5, 0), where time reversal makes them meet, and 2.4 meV lower than the band there. Near that point they part by 2αk, with a linear coefficient α of 0.05 eV Å across [0 0 1] and next to nothing along it. The spins circle round the point at right angles to k, in Rashba's pattern. Their component along any one axis makes up at most 53% of their squared length, with each direction of k weighted by its splitting squared. Rashba's pattern makes up 100% of the spins' squared length, with the same weights."]}, "run_times": {"this_property": ["r²SCAN single point, 2 runs (9 atoms): 16 s (3×3×3 k-mesh) and 33 s (5×5×5 k-mesh) on 4 vCPUs (Intel Xeon).", "r²SCAN single point with band energies, 2 runs (9 atoms, 3×3×3 k-mesh): 8 s (bands at 3 k-points) and 18 s (bands at 37 k-points) on 4 vCPUs (Intel Xeon).", "r²SCAN+SOC single point with band energies (9 atoms, 3×3×3 k-mesh, with a search for the band edges over many further k-points): 20 s on 16 vCPUs (AMD EPYC).", "Together these used 10 vCPU-minutes."]}}